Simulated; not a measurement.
{"formula": "K2BaHgBi2", "space_group": "Pmc2_1", "property": "orbital make-up of the electronic states", "method": {"name": "r²SCAN+rVV10, with Löwdin's projections of the states", "program": "our DFT code", "known_error": "In our tests on 61 crystals, our DFT code and VASP agreed within 0.05 eV on a centre and 1 point on a share nine times in ten, but another choice of orbitals often changes a share by 10 to 60% of itself, and typically moves a centre by 0.1 eV, or by 0.3 for an early metal's d and 0.7 for a metal's p."}, "notes": ["Our DFT code projects the states on free atoms' orbitals, made orthogonal by Löwdin's method, and our own script averages over energy, so counts and shares are approximate.", "A shell's centre is the mean energy of the middle 80% of its filled states, over all its element's atoms, and its marks are the means around their 10% and 90% points. Its count includes its share of the bonds, so a formally empty shell has one too.", "Energies are from the Fermi level, and states are counted down to −17 eV. A shell may have gaps between its marks, so its centre is a mean and needn't be a level. Weight in a distant band can pull a mark far out, and the centre too.", "Densities of states are of both spins, and are converged to about 5%, except beside narrow peaks and in dips. Those at the Fermi level are averaged over about 0.1 eV, so beside a steep edge they take in its tail.", "The empty d shell of K isn't projected on, though those of Ca, Sr and Ba are. So the other atoms' figures take in part of that weight, and can read up to about a fifth higher than they would beside one of those three.", "The rest of the states lies in shells that aren't named, such as most elements' outer s, or in no orbital, as between the atoms. Most metals' empty p shells aren't projected on, so their neighbours' counts and shares take in part of that weight.", "The empty d shell of Ba is projected on for the shares, and not for the counts.", "The d shell of Ba is wide enough to take in part of the neighbours' states, so its weight at the Fermi level can be too high.", "These states are calculated without spin–orbit coupling, which would split Ba 5p, Bi 6p and Hg 5d."], "caution": "The crystal's structure or ground state is in some doubt; see the notes after the results.", "structure": {"cell": {"a": 5.117, "b": 9.992, "c": 8.652}, "sites": [["K", "2a", 0, 0.1622, 0], ["K", "2b", 0.5, 0.0756, 0.328], ["Ba", "2a", 0, 0.4561, 0.3534], ["Hg", "2b", 0.5, 0.3218, 0.6995], ["Bi", "2a", 0, 0.177, 0.6066], ["Bi", "2b", 0.5, 0.3824, 0.0699]], "relaxed_in": "r²SCAN+rVV10", "starting_structure": "a calculated one, made by putting other elements into a structure from the Materials Project or the Crystallography Open Database and relaxing it with the learned potential PET-OMat"}, "values": {"filled_shells": {"K 3p": {"electrons_per_atom": 6.0, "centre_eV": -15.18, "lower_mark_eV": -15.5, "upper_mark_eV": -14.9}, "Ba 5p": {"electrons_per_atom": 6.0, "centre_eV": -13.66, "lower_mark_eV": -13.8, "upper_mark_eV": -13.3}, "Hg 5d": {"electrons_per_atom": 10.0, "centre_eV": -7.05, "lower_mark_eV": -7.2, "upper_mark_eV": -6.9}, "Bi 6s": {"electrons_per_atom": 1.8, "centre_eV": -10.21, "lower_mark_eV": -10.5, "upper_mark_eV": -8.5}, "Bi 6p": {"electrons_per_atom": 4.6, "centre_eV": -1.29, "lower_mark_eV": -3.5, "upper_mark_eV": -0.6}}, "states_at_the_fermi_level_per_eV_per_atom": 0.014, "mean_states_per_eV_per_atom_in_ranges_from_the_fermi_level": {"−1.5 to 0 eV": 0.8, "−0.3 to 0 eV": 0.11, "0 to 0.3 eV": 0.01, "0 to 1.5 eV": 0.21}, "shares_at_the_fermi_level_percent": {"Bi 6p": 88, "Ba 5d": 4, "Hg 5d": 2, "the rest": 6}, "states_at_the_fermi_level_per_eV_per_atom_of_its_element": {"Ba 5d": 0.004, "Hg 5d": 0.001, "Bi 6s": 0.0, "Bi 6p": 0.036}}, "ground_state": {"method": "r²SCAN+rVV10", "program": "our DFT code", "energy_above_hull_meV_per_atom": 0, "magnetic_order": "none"}, "notes_on_the_results": {"notes": ["Within 1.5 eV of the Fermi level the density of states, per eV and atom and averaged over about 0.1 eV, is highest (1.40) at −1.15 eV. It stays above half of that from −1.53 to −0.58 eV, which reaches beyond those 1.5 eV. Within 1.5 eV of the Fermi level it is lowest (0.008) at +0.10 eV.", "The remaining notes are on the crystal's structure and ground state.", "The ground state's bands, in r²SCAN+rVV10, touch or overlap only slightly, and that functional can close a real gap."]}, "run_times": {"this_property": ["Our DFT code, r²SCAN+rVV10 single point with density of states, 2 runs (12 atoms, 112 k-points, 728-point k-mesh for the density of states): 81 to 82 s each on 16 vCPUs (AMD EPYC).", "Of these, the runs added for the analysis of the shells (methods run: r²SCAN+rVV10) used 22 vCPU-minutes.", "Of these, the runs added for the analysis of the Fermi level (methods run: r²SCAN+rVV10) used 22 vCPU-minutes.", "A calculation may also rest on runs that weren't added for it."]}}